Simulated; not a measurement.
{"formula": "Mn3GeO4", "space_group": "Pmn2_1", "property": "altermagnetism and spin splitting", "method": {"name": "r²SCAN+U (U = 1.7 eV on Mn)", "program": "dft", "known_error": "Its classing of a given order agreed with a second analysis for all 137 antiferromagnets in our tests, so it is as sure as the calculated order and structure."}, "notes": ["These values belong to the calculated collinear order, which may well not be the real one, and another order would have others.", "The remaining notes are on the crystal's structure and ground state.", "A non-collinear magnetic order, of which none was calculated, may be lower.", "In our tests on oxides, the gap in r²SCAN with a U missed measured ones by 0.5 eV on average, and was about as often too wide as too narrow.", "r²SCAN+U can choose the wrong magnetic order, or give one to a crystal that really has none."], "caution": "The crystal's structure or ground state is in some doubt; see the notes after the results.", "structure": {"cell": {"a": 6.471, "b": 5.523, "c": 6.186}, "sites": [["Mn", "2a", 0, 0.1713, 0], ["Mn", "4b", 0.2373, 0.34, 0.4937], ["Ge", "2a", 0, 0.8338, 0.5265], ["O", "2a", 0, 0.1529, 0.6556], ["O", "2a", 0, 0.8241, 0.0289], ["O", "4b", 0.2399, 0.6749, 0.6531]], "relaxed_in": "r²SCAN+U (U = 1.7 eV on Mn)", "starting_structure": "a calculated one from the Alexandria database"}, "values": {"is_altermagnet": false, "largest_spin_moment_within_a_sphere_μB": 3.87, "best_other_order_less_best_altermagnet_meV_per_magnetic_atom": -12}, "ground_state": {"method": "r²SCAN+U", "program": "dft", "energy_above_hull_meV_per_atom": 177, "magnetic_order": "antiferromagnetic"}, "notes_on_the_results": {"notes": ["In the calculated order, spins are opposed in all of the Mn2–Mn2 pairs at 3.07 Å and in all of the Mn1–Mn2 pairs at 3.19 Å. An element's sites are numbered as they come in the structure. The real crystal's pattern can be another.", "It isn't an altermagnet, since a translation takes one spin's atoms to the other's, which makes the two spins' bands the same at every k-point. Of the orders that were searched, the best altermagnet lies 12 meV per Mn higher. That compares the best order of each sort on the structure and k-points of the search's rougher runs, and so leaves out what each gains by relaxing.", "The remaining notes are on the crystal's structure and ground state.", "In its magnetic order, a distortion shifts atoms by up to 0.05 Å, which is averaged out in the structure that is given."]}}